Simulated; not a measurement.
{"formula": "MgAlF5", "space_group": "P2_12_12_1", "property": "electric field gradients and quadrupole couplings", "method": {"name": "r²SCAN", "program": "dft", "known_error": "In our tests on 74 crystals, 83 quadrupole couplings of various elements lay typically 10% from the measured ones, and within 25% four times in five, though small ones can be far off."}, "notes": ["The gradients are for atoms at rest. Vzz is the tensor's principal value of largest size. A coupling is the size of eQVzz/h, for the isotope's tabulated quadrupole moment Q (Stone, IAEA, INDC(NDS)-0833, 2021). A site's number counts its element's sites in the structure's order.", "The remaining notes are on the crystal's structure and ground state.", "The gap of a halide in r²SCAN is typically 25 to 35% too narrow, by our tests."], "caution": "Some of these results are doubtful; see the notes after them.", "values": {"sites": {"Mg": {"Vzz_1e21_V_per_m2": -0.48, "asymmetry": 0.33, "isotope": "25Mg", "quadrupole_coupling_size_MHz": 2.3, "highest_NQR_line_MHz": 0.676}, "Al": {"Vzz_1e21_V_per_m2": -1.17, "asymmetry": 0.85, "Vzz_axis": "at 12° to its shortest bond (to F)", "isotope": "27Al", "quadrupole_coupling_size_MHz": 4.15, "highest_NQR_line_MHz": 1.12}, "F1": {"Vzz_1e21_V_per_m2": -8.48, "asymmetry": 0.98}, "F2": {"Vzz_1e21_V_per_m2": 8.93, "asymmetry": 0.21}, "F3": {"Vzz_1e21_V_per_m2": 8.75, "asymmetry": 0.1}, "F4": {"Vzz_1e21_V_per_m2": 8.9, "asymmetry": 0.18}, "F5": {"Vzz_1e21_V_per_m2": -7.57, "asymmetry": 0.78}}}, "structure": {"cell": {"a": 4.617, "b": 5.283, "c": 12.122}, "sites": [["Mg", "4a", 0.2298, 0.1564, 0.3848], ["Al", "4a", 0.2309, 0.8492, 0.6048], ["F", "4a", 0.0483, 0.8337, 0.4562], ["F", "4a", 0.0683, 0.5601, 0.6349], ["F", "4a", 0.0714, 0.5328, 0.8612], ["F", "4a", 0.1011, 0.1205, 0.2338], ["F", "4a", 0.102, 0.8644, 0.0487]], "relaxed_in": "r²SCAN", "starting_structure": "a guess, made by putting other elements into another crystal's structure, and relaxing or resizing it with learned potentials"}, "ground_state": {"method": "r²SCAN", "program": "dft", "energy_above_hull_meV_per_atom": 53, "magnetic_order": "none"}, "notes_on_the_results": {"notes": ["By Löwdin's projections, Al's p orbital along the axis of Vzz holds 0.37 electrons, and the two across it 0.36 each on average. These counts move charge from anions to cations, so they compare only between sites with like neighbours, and to about 0.03 electron. In our tests an imbalance of under 0.2 electron followed the gradient poorly.", "Where the asymmetry is near 1, Vzz's sign and axis say little.", "The remaining notes are on the crystal's structure and ground state.", "Another structure of this formula, one built by analogy in space group C2/c, lies 16 meV per atom below the crystal."]}, "run_times": {"this_property": ["r²SCAN single point with electric field gradients (28 atoms, 144 k-points): 12 s on 16 vCPUs (AMD EPYC).", "r²SCAN single point (28 atoms, 144 k-points): 15 s on 16 vCPUs (AMD EPYC).", "Together these used 7.2 vCPU-minutes."]}}